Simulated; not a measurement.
{"formula": "Zr3NiCu2", "space_group": "Cmmm", "property": "electric field gradients and quadrupole couplings", "method": {"name": "r²SCAN", "program": "our DFT code", "known_error": "In our tests on 74 crystals, none a known magnet or with a U, 83 quadrupole couplings lay typically 10% from the measured ones, but small ones can be far off, and in four salts with nearly degenerate d orbitals Fe's Mössbauer splittings were mostly 1.6 to 3 times too large."}, "notes": ["The gradients are for atoms at rest. Vzz is the tensor's principal value of largest size. A coupling is the size of eQVzz/h, for the isotope's tabulated quadrupole moment Q (Stone, IAEA, INDC(NDS)-0833, 2021). A site's number counts its element's sites in the structure's order.", "The gradient at Ni is less sure than the known error says. In our repeats of gradients over 0.3 × 10²¹ V/m² that passed our other checks, our DFT code's and VASP's sizes differed by over a quarter at 17 of 48 sites of Ni and 12 of 44 of Ir, against 4% of all others.", "The gradients are those of the magnetic state, whose order, uneven filling of the orbitals or slight distortion can give a site a gradient or an asymmetry that the structure's symmetry forbids. Where it makes a site's atoms differ, the largest is given. An NQR line leaves out the hyperfine field of that order, which would split it."], "caution": "Some of these results are doubtful; see the notes after them.", "structure": {"cell": {"a": 4.584, "b": 13.712, "c": 3.242}, "sites": [["Zr", "2a", 0, 0, 0], ["Zr", "4i", 0, 0.3407, 0], ["Ni", "2c", 0.5, 0, 0.5], ["Cu", "4j", 0, 0.1779, 0.5]], "relaxed_in": "r²SCAN", "starting_structure": "a calculated one from the Alexandria database"}, "values": {"sites": {"Zr1": {"Vzz_1e21_V_per_m2": -2.46, "asymmetry": 0.89, "isotope": "91Zr", "quadrupole_coupling_size_MHz": 10.5, "highest_NQR_line_MHz": 2.82}, "Zr2": {"Vzz_1e21_V_per_m2": 0.94, "asymmetry": 0.87, "isotope": "91Zr", "quadrupole_coupling_size_MHz": 4.01, "highest_NQR_line_MHz": 1.08}, "Ni": {"Vzz_1e21_V_per_m2": -1.78, "asymmetry": 0.43, "isotope": "61Ni", "quadrupole_coupling_size_MHz": 6.97, "highest_NQR_line_MHz": 3.59}, "Cu": {"Vzz_1e21_V_per_m2": -0.27, "asymmetry": 0.2, "Vzz_axis": "along a", "isotope": "63Cu", "quadrupole_coupling_size_MHz": 1.45, "highest_NQR_line_MHz": 0.731}}}, "ground_state": {"method": "r²SCAN", "program": "our DFT code", "energy_above_hull_meV_per_atom": 83, "magnetic_order": "antiferromagnetic"}, "notes_on_the_results": {"notes": ["At Cu, a coarser mesh of k-points changes the gradient by 14%.", "By Löwdin's projections, Cu's d orbitals hold 9.66 electrons, and dxy + dx²−y² − (dxz + dyz)/2 − dz² is 0.00, with z along the axis of Vzz. These counts move charge from anions to cations, so they compare only between sites with like neighbours, and to about 0.03 electron. A positive imbalance makes Vzz more positive, but uneven p orbitals, which aren't counted, often outweigh it.", "At Zr1, Zr2 and Ni, a coarser mesh of k-points may change the gradient by up to a quarter, or by 0.04 × 10²¹ V/m² where it is small.", "Where the asymmetry is near 1, Vzz's sign and axis say little.", "The remaining notes are on the crystal's structure and ground state.", "DFT often gives a metal weak moments that the real one lacks, so this one's may not be real."]}, "run_times": {"this_property": ["Our DFT code, r²SCAN single point with electric field gradients, 2 runs (12 atoms, spin-polarised): 37 s (432 k-points) and 64 s (960 k-points) on 16 vCPUs (AMD EPYC).", "Our DFT code, r²SCAN single point (12 atoms, 432 k-points, spin-polarised): 53 s on 16 vCPUs (AMD EPYC).", "Together these used 41 vCPU-minutes."]}}